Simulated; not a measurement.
{"formula": "Nd10Au3As8O10", "space_group": "I4/m", "property": "orbital make-up of the electronic states", "method": {"name": "r²SCAN, with Löwdin's projections of the states", "program": "our DFT code", "known_error": "In our tests on 61 crystals, our DFT code and VASP agreed within 0.05 eV on a centre and 1 point on a share nine times in ten, but another choice of orbitals often changes a share by 10 to 60% of itself, and typically moves a centre by 0.1 eV, or by 0.3 for an early metal's d and 0.7 for a metal's p."}, "notes": ["Our DFT code projects the states on free atoms' orbitals, made orthogonal by Löwdin's method, and our own script averages over energy, so counts and shares are approximate.", "A shell's centre is the mean energy of the middle 80% of its filled states, over all its element's atoms, and its marks are the means around their 10% and 90% points. Its count includes its share of the bonds, so a formally empty shell has one too.", "What a shell has below the lowest energy that is counted, as in the 2s bands of N, O and F, is left out, so its count can be short.", "Energies are from the Fermi level, and states are counted down to −12 eV, or −17 for As 4s. A shell may have gaps between its marks, so its centre is a mean and needn't be a level. Weight in a distant band can pull a mark far out, and the centre too.", "Densities of states are of both spins, and are converged to about 5%, except beside narrow peaks and in dips. Those at the Fermi level are averaged over about 0.1 eV, so beside a steep edge they take in its tail.", "The rest of the states lies in shells that aren't named, such as most elements' outer s, or in no orbital, as between the atoms. Most metals' empty p shells aren't projected on, so their neighbours' counts and shares take in part of that weight.", "The d shell of Nd is wide enough to take in part of the neighbours' states, so its weight in the filled states and at the Fermi level can be too high.", "These states are calculated without spin–orbit coupling, which would split Au 5d.", "The remaining notes are on the crystal's structure and ground state.", "Nd is calculated as trivalent, with its 4f electrons held in the core, so their moment and levels are left out. Its PAW file is pslibrary's, regenerated with an added f projector that was set by agreement with VASP.", "The ground state's values with spin–orbit coupling are our DFT code's without it, plus the changes that VASP finds in r²SCAN, since our DFT code can't add it with our PAW files that hold 4f electrons in the core."], "structure": {"cell": {"a": 9.225, "c": 14.69}, "sites": [["Nd", "4e", 0, 0, 0.3388], ["Nd", "16i", 0.099, 0.2945, 0.1751], ["Au", "2a", 0, 0, 0], ["Au", "4c", 0, 0.5, 0], ["As", "8h", 0.1284, 0.7523, 0], ["As", "8h", 0.2633, 0.4042, 0], ["O", "4d", 0, 0.5, 0.25], ["O", "16i", 0.1007, 0.803, 0.2549]], "relaxed_in": "r²SCAN", "starting_structure": "a calculated one from the Materials Project"}, "values": {"filled_shells": {"Nd 5d": {"electrons_per_atom": 1.4, "centre_eV": -4.53, "lower_mark_eV": -5.9, "upper_mark_eV": -1.7}, "Au 5d": {"electrons_per_atom": 9.5, "centre_eV": -5.37, "lower_mark_eV": -6.3, "upper_mark_eV": -3.8}, "As 4s": {"electrons_per_atom": 1.7, "centre_eV": -11.0, "lower_mark_eV": -12.8, "upper_mark_eV": -5.6}, "As 4p": {"electrons_per_atom": 3.6, "centre_eV": -3.06, "lower_mark_eV": -6.1, "upper_mark_eV": -1.0}, "O 2p": {"electrons_per_atom": 4.8, "centre_eV": -4.54, "lower_mark_eV": -5.4, "upper_mark_eV": -3.5}}, "states_at_the_fermi_level_per_eV_per_atom": 0.053, "mean_states_per_eV_per_atom_in_ranges_from_the_fermi_level": {"−1.5 to 0 eV": 0.21, "−0.3 to 0 eV": 0.055, "0 to 0.3 eV": 0.061, "0 to 1.5 eV": 0.16}, "shares_at_the_fermi_level_percent": {"As 4p": 58, "Au 5d": 13, "Nd 5d": 10, "As 4s": 9, "O 2p": 1, "the rest": 9}, "states_at_the_fermi_level_per_eV_per_atom_of_its_element": {"Nd 5d": 0.016, "Au 5d": 0.074, "As 4s": 0.018, "As 4p": 0.12, "O 2p": 0.002}}, "ground_state": {"method": "r²SCAN", "program": "our DFT code", "energy_above_hull_meV_per_atom": 0, "magnetic_order_without_4f_moments": "none"}, "notes_on_the_results": {"notes": ["Within 1.5 eV of the Fermi level the density of states, per eV and atom and averaged over about 0.1 eV, is highest (0.41) at −0.85 eV. It stays above half of that from −1.88 to −0.73 eV, which reaches beyond those 1.5 eV. Within 1.5 eV of the Fermi level it is lowest (0.052) at −0.05 eV."]}, "run_times": {"this_property": ["Our DFT code, r²SCAN single point with density of states (31 atoms, 5×5×5 k-mesh, 9×9×9 k-mesh for the density of states): 4.1 min on 16 vCPUs (AMD EPYC)."]}}